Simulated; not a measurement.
{"title": "A matched pair for the selective deposition of HfO₂: Hf(NMe₂)₄, with SiMe₂(NMe₂)₂ as the inhibitor, on oxidised Cu and on HfO₂", "precursor": "Hf(NMe₂)₄ [tetrakis(dimethylamido)hafnium]", "inhibitor": "SiMe₂(NMe₂)₂ [bis(dimethylamino)dimethylsilane]", "co-reactant": "H₂O [water]", "series": ["Selective deposition: Hf(NMe₂)₄ [tetrakis(dimethylamido)hafnium], after SiMe₂(NMe₂)₂ [bis(dimethylamino)dimethylsilane], on two surfaces. The first is each member in turn, and the second is amorphous HfO₂ with 6.7 OH per nm²", "Selective deposition: Hf(NMe₂)₄ [tetrakis(dimethylamido)hafnium], after each inhibitor, on two surfaces. The first is Cu₂O(100) with 5.6 bridging OH per nm² (a model of copper's native oxide), and the second is amorphous HfO₂ with 6.7 OH per nm²"], "method": "Plane-wave PAW DFT, on periodic slabs. Learned potentials quenched any glass and proposed the poses and paths, and r²SCAN+rVV10 refined the lowest, so it gives the structures, bond lengths and charges. The other functionals' energies are single points on those structures, with hybrids only where the slab has a gap. A lower pose or path may exist, and only a few sorts of first reaction were searched. On a layer those were up to three sorts at what is left of the surface, and one attack on the inhibitor.", "known_errors": "Such calculations failed our test of whether they predict a measured selectivity. A kinetic rule, which we fixed beforehand, turned their energies into a call of growth on one surface, on the other, or with no selectivity. It was right for 22 of 50 published cases (44%), where always saying “no selectivity” is right for 25. Of the 25 selective cases it got 6 and had 3 backwards, and it called 9 of the other 25 selective. Where all the functionals agreed it was right for 19 of 38. On 24 further cases it got 11, as does that same guess. This tests the slabs, the energies and that rule together, and says nothing of any one energy's accuracy. The simpler comparisons of rates that are given here weren't tested themselves, and neither they nor the methods' agreement should be read as a forecast of whether or where a film grows. Each surface is one small, ideal patch, which is taken to stay as it is. A rate is that of the most reactive site that was found, however scarce, so a face with few such sites can seem as reactive as one with many. Steps, grain boundaries, dirt, later reactions, the precursor's decomposition in the gas and the growth of nuclei are left out, so a ratio of first steps' rates isn't a film's selectivity. This method's transition states missed our check against measurements: r²SCAN+rVV10 put 18 of 19, mostly of small molecules on silicon and metals, lower against the gas than experiments do, and was off by 0.38 eV on average (76% of their mean size, or 3.7 decades in a rate at 250 °C), and rev-vdW-DF2 by 0.30 eV (59%). A second check judged r²SCAN+rVV10's mean errors by pass marks that we fixed beforehand. Its measurements are mostly of small molecules, and its desorptions mostly of weakly bound ones, near 200 K. The 55 free-energy barriers to desorption from metals were 22% off, mostly too high, which passes, but is no better than guessing one value for all (rev-vdW-DF2 was 30% off, mostly too low, and misses). Without Au and Ag r²SCAN+rVV10's error is 32%, which would miss. The 31 on bare oxides and graphite were 18% off, which passes (rev-vdW-DF2 was 29% off, and misses). The 20 prefactors of desorption were 1.5 decades off, mostly too high, which only just passes, but is no better than guessing one value for all. The 16 free-energy barriers to a first reaction on metals were 26% off, mostly too low, which misses (rev-vdW-DF2 was 26% off, mostly too low, and misses). The 14 free-energy barriers to a layer's decomposition on metals were 51% off, mostly too high, which misses, and is no better than guessing one value for all (rev-vdW-DF2 was 50% off, and misses). The worst was four times too high, in a perfect layer that left its fragments no free site, and 3 more layers gave no value. The 10 chances that a precursor reacts at a collision were 4.2 decades off, too high in 8, which misses, and is no better than guessing one value for all (rev-vdW-DF2 was 4.0 decades off, too high in 8, and misses). About half of those references are our estimates from the dose that saturates a face, whereas the calculation is for its best site. The 12 chances that H₂ or CH₄ reacts at a collision with a metal were 1.6 decades off, too high in 12, which passes (rev-vdW-DF2 was 1.0 decades off, too high in 10, and passes). The 43 full layers' densities were 27% off, which misses. On metals the outcome was right for 42 of 43 molecules that react on heating, and 18 of 27 that leave whole, which misses. Another 5 of its slowest cases hadn't ended. No rate was checked for a precursor of Mo, Ru or Hf, on a native oxide, or for any precursor on a layer.", "definitions": "Energies are electronic ones, in eV, with no zero-point term. A binding energy, a top and a reaction energy count from the surface and the molecule apart, and are negative where they lie lower. A reaction's top is its highest saddle, or what stands in for one, and its products may lie higher still. Its barrier is that top above the whole molecule's bound state, as it's given. No barrier was searched between that state and the gas or a path's start, so the desorption barrier is taken as the binding's size. A reaction's values are those of the site where its path was followed, and its product may lie lower at another. A table of the fastest reaction's rates takes each method's own fastest at each temperature. But on a layer each reaction's way in from the gas was followed too, and gives the top where it's the harder step. A layer's loss counts from the intact layer, with any co-reactant apart. It's that of one of the better-held molecules, so a weaker one may go sooner, and the last ones later. A method that has no value for it is given r²SCAN+rVV10's in the fates. Those and the uptakes are a freshly dosed layer's, before any co-reactant. A star marks what is bound to the surface, and ·H a molecule or ligand that has taken up a hydrogen.", "rates": {"about": "Rates are by transition-state theory, from each named method's energies on r²SCAN+rVV10's structures, with a value for each temperature. The spread is the range of the methods' logarithms. rev-vdW-DF2 and optB88-vdW are close kin, so their agreement shows little. Gases are ideal, with their translation, rigid rotation, symmetry number and spin. Calculated vibrations are r²SCAN+rVV10's harmonic ones, of the whole molecule and of the surface's light atoms that it engages. A small imaginary one counts as real, and any under 50 cm⁻¹ is raised to that. Estimated vibrations come from a rule of ours, which turns a gas's rigid motions into soft vibrations and is fitted to calculated ones, so their prefactors are only typical ones. On 919 calculated states, most of them outside that fit, it misses the free energy's thermal part by 12% on average (about 13-fold in a rate at 280 °C), and by far more with bulky ligands, so it's shifted to match a like calculated state where there is one. For a bulky precursor that is bonded or reacting on an insulator's layer, that shift instead comes from fits of ours to how tightly its structure is held, made on about 4,000 calculated states. With each face left out in turn, they miss those states' thermal part by 5% on average (about threefold in a rate at 250 °C). They're less sure in the most crowded states, and at a top that is no saddle. Every site is taken to cover 0.2 nm², to match the calculated one, to ignore its neighbours and to trap each molecule that strikes it while it's empty. Desorption follows from that by detailed balance. “At once” marks a constant over kT/h, about 10¹³ s⁻¹, where this theory fails and no spread is given. A reaction's rate is how fast an unreacted site is converted for good, if that were its only reaction. A product can fall back until its by-product leaves, or until a further step uses it up, which is assumed to take a second. Only the time that a site spends unreacted is counted, so a rate can exceed that step's. A reaction with no barrier, whose product lies below the bound molecule, is taken straight from the gas, with no wait as that molecule, so its rate is an upper limit. A layer's group that leaves as a molecule counts as lost only once it's in the gas. The rate includes the wait for a molecule, so it can't exceed the collisions, and methods that all reach that limit may still differ on the barrier. Tunnelling, other conformers and a weakly bound molecule's free gliding are left out, so the spread isn't the whole error. These are single steps on an ideal face, and not rates of growth.", "celsius": [150, 250, 350], "pressures_Pa": {"precursor": 10, "inhibitor": 100, "co-reactant": 100}}, "surfaces": {"oxidised Cu": {"is": "Cu₂O(100) with 5.6 bridging OH per nm² (a model of copper's native oxide)", "note": "A real native oxide is disordered, can have Cu(II) at its top, and has the metal beneath it. This slab has none of those, and no Cu that lacks a bond.", "slab's_band_edges_from_the_vacuum_eV": {"r²SCAN+rVV10": {"highest_filled": -4.16, "lowest_empty": -3.0}, "HSE06-D3(BJ)": {"highest_filled": -4.9, "lowest_empty": -2.51}}}, "HfO₂": {"is": "amorphous HfO₂ with 6.7 OH per nm²", "note": "This is one patch of 1.2 nm² of one glass, whose sites differ from each other and from other patches'.", "slab's_band_edges_from_the_vacuum_eV": {"r²SCAN+rVV10": {"highest_filled": -5.69, "lowest_empty": -1.4}, "HSE06-D3(BJ)": {"highest_filled": -6.39, "lowest_empty": -1.07}}}}, "precursor_on_the_clean_surfaces": {"HfO₂": {"cell": "1.19 nm², 105 atoms before the gas, 1×1 k-points and 540 eV", "doubts": ["Some of these results are doubtful; see the notes after them."], "whole_molecule": {"held_by": "1 bond between its Hf and the face's O, 1 bond between its N and the face's Hf and 1 hydrogen bond between its N and the face's H", "shortest_distances_Å": {"its Hf to the face's O": 2.13, "its N to the face's Hf": 2.33, "its N to the face's H": 1.88}, "its_most_stretched_bond": "Hf–N, by 11%", "bader_charge_of_the_bound_molecule_e": 0.07, "binding_energy_eV": {"r²SCAN+rVV10": -2.19, "rev-vdW-DF2": -1.83, "optB88-vdW": -2.14, "HSE06-D3(BJ)": -2.18, "ωB97M-V": -2.24, "spread": "0.41 eV (19%)"}, "vibrations": "calculated", "desorption": {"log10_rate_constant_per_second": {"r²SCAN+rVV10": [-2.5, 2.2, 5.5], "rev-vdW-DF2": [1.7, 5.7, 8.3], "optB88-vdW": [-1.9, 2.7, 5.9], "HSE06-D3(BJ)": [-2.4, 2.3, 5.5], "ωB97M-V": [-3.2, 1.7, 5.0], "spread": [4.9, 4.0, 3.3]}}}, "fastest_reaction_by_r²SCAN+rVV10_at_250_C": {"equation": "O–H* + Hf(NMe₂)₄ → O–Hf(NMe₂)₃* + HNMe₂", "doubts": ["Some of these results are doubtful; see the notes after them."], "sort": "exchange of its NMe₂ with the face's O–H", "lengths_at_its_top_Å": {"O–H, parting": 1.1, "H–N, forming": 1.5, "Hf–O, forming": 2.56}, "desorption_barrier_of_the_by_product_eV": {"r²SCAN+rVV10": 1.08, "rev-vdW-DF2": 0.94, "optB88-vdW": 1.08, "HSE06-D3(BJ)": 0.92, "ωB97M-V": 1.17, "spread": "0.25 eV (23%)"}, "vibrations": "calculated and estimated", "notes_on_the_results": {"doubts": ["Another proposed path, which might be lower, came to nothing in DFT."]}}, "other_reactions": [{"equation": "Hf(NMe₂)₄ → HfC₈H₂₄N₄(H)*, with what it took from the face in brackets", "no_result": "DFT followed it, but its top, its product or its rate was unsound, so its values are left out. As calculated it wasn't clearly faster than those that are given, though it might be."}, {"equation": "Hf(NMe₂)₄ → Hf(NMe₂)₃* + NMe₂*", "no_result": "DFT followed it, but its top, its product or its rate was unsound, so its values are left out. As calculated it wasn't clearly faster than those that are given, though it might be."}], "notes_on_the_results": {"doubts": ["The face has rearranged under the bound molecule, in that 1 of its Hf–O bonds parted. The binding includes that, and no barrier to it was searched for."]}}, "oxidised Cu": "It isn't given here."}, "inhibitor_on_the_clean_surfaces": {"oxidised Cu": {"cell": "1.43 nm², 120 atoms before the gas, 1×1 k-points and 540 eV", "whole_molecule": {"held_by": "2 hydrogen bonds between its N and the face's H", "shortest_distances_Å": {"its N to the face's H": 1.83}, "bader_charge_of_the_bound_molecule_e": 0.06, "binding_energy_eV": {"r²SCAN+rVV10": -1.06, "rev-vdW-DF2": -0.87, "optB88-vdW": -1.11, "HSE06-D3(BJ)": -1.1, "spread": "0.24 eV (23%)"}, "vibrations": "calculated", "desorption": {"log10_prefactor_per_second_at_250_C": 19.3, "log10_rate_constant_per_second": {"r²SCAN+rVV10": [7.8, 10.0, 11.5], "rev-vdW-DF2": [10.1, 11.9, 13.1], "optB88-vdW": [7.3, 9.6, 11.1], "HSE06-D3(BJ)": [7.4, 9.7, 11.2], "spread": [2.8, 2.3, 2.0]}}}, "fastest_reaction_by_r²SCAN+rVV10_at_250_C": {"equation": "O–H* + SiMe₂(NMe₂)₂ → O–SiMe₂(NMe₂)* + HNMe₂", "sort": "exchange of its NMe₂ with the face's O–H", "lengths_at_its_top_Å": {"O–H, parting": 1.78, "H–N, forming": 1.04, "Si–O, forming": 2.31}, "reaction_energy_with_the_by_product_in_the_gas_eV": {"r²SCAN+rVV10": -1.19, "rev-vdW-DF2": -1.0, "optB88-vdW": -1.17, "HSE06-D3(BJ)": -1.33, "spread": "0.33 eV (28%)"}, "desorption_barrier_of_the_by_product_eV": {"r²SCAN+rVV10": 0.44, "rev-vdW-DF2": 0.37, "optB88-vdW": 0.49, "HSE06-D3(BJ)": 0.48, "spread": "0.12 eV (27%)"}, "vibrations": "calculated", "log10_prefactor_per_second_at_250_C": 12.2}, "other_reactions": [{"equation": "SiMe₂(NMe₂)₂ → SiMe₂(NMe₂)* + NMe₂*, with further changes of bonds", "doubts": ["Some of these results are doubtful; see the notes after them."], "r²SCAN+rVV10": {"reaction_energy_eV": -1.73}, "notes_on_the_results": {"doubts": ["One of its bonds parts where no saddle was located, so its saddle is that of another stage.", "Bonds other than its own changed too, and the energies include that."]}}]}, "HfO₂": {"cell": "1.19 nm², 105 atoms before the gas, 1×1 k-points and 540 eV", "whole_molecule": {"held_by": "1 bond between its N and the face's Hf", "shortest_distances_Å": {"its N to the face's Hf": 2.64}, "its_most_stretched_bond": "Si–N, by 5%", "bader_charge_of_the_bound_molecule_e": 0.03, "binding_energy_eV": {"r²SCAN+rVV10": -1.23, "rev-vdW-DF2": -0.95, "optB88-vdW": -1.27, "HSE06-D3(BJ)": -1.35, "ωB97M-V": -1.39, "spread": "0.44 eV (36%)"}, "vibrations": "calculated", "desorption": {"log10_prefactor_per_second_at_250_C": 19.9, "log10_rate_constant_per_second": {"r²SCAN+rVV10": [6.8, 9.3, 11.0], "rev-vdW-DF2": [10.1, 12.0, "at once"], "optB88-vdW": [6.4, 9.0, 10.7], "HSE06-D3(BJ)": [5.3, 8.1, 10.0], "ωB97M-V": [5.0, 7.8, 9.7], "spread": [5.1, 4.2, null]}}}, "fastest_reaction_by_r²SCAN+rVV10_at_250_C": {"equation": "O–H* + SiMe₂(NMe₂)₂ → O–SiMe₂(NMe₂)* + HNMe₂", "sort": "exchange of its NMe₂ with the face's O–H", "lengths_at_its_top_Å": {"O–H, parting": 1.02, "H–N, forming": 1.61, "Si–O, forming": 2.42}, "reaction_energy_with_the_by_product_in_the_gas_eV": {"r²SCAN+rVV10": -1.39, "rev-vdW-DF2": -1.27, "optB88-vdW": -1.4, "HSE06-D3(BJ)": -1.47, "ωB97M-V": -1.35, "spread": "0.20 eV (14%)"}, "desorption_barrier_of_the_by_product_eV": {"r²SCAN+rVV10": 0.76, "rev-vdW-DF2": 0.74, "optB88-vdW": 0.87, "HSE06-D3(BJ)": 0.85, "ωB97M-V": 0.75, "spread": "0.13 eV (17%)"}, "vibrations": "calculated", "log10_prefactor_per_second_at_250_C": 11.0}, "other_reactions": [{"equation": "SiMe₂(NMe₂)₂ → SiMe₂(NMe₂)* + NMe₂*", "doubts": ["Some of these results are doubtful; see the notes after them."], "r²SCAN+rVV10": {"reaction_energy_eV": -0.83}, "notes_on_the_results": {"doubts": ["At 250 °C its product mostly falls back.", "Its reaction energy is that of a lower form of the product, to which no way was calculated."]}}]}}, "inhibitor_layers": {"oxidised Cu": {"form": "a layer of SiC₄H₁₂N from SiMe₂(NMe₂)₂, held by Si–O bonds, in place of some of the face's H (SiMe₂(NMe₂)₂ + H* → SiC₄H₁₂N* + C₂H₇N)", "molecules_in_the_cell": 2, "molecules_per_nm2": 1.4, "height_Å": 3.9, "bonds_to_the_face": {"Si–O": {"for_each_molecule": 1.0, "mean_Å": 1.64}}, "hydrogen_bonds": {"the face's O–H to its N": {"for_each_molecule": 1.0, "mean_Å": 2.0}}, "share_of_the_face_hidden_from_above": 0.59, "widest_opening_from_above_Å": 3.9, "widest_opening_with_one_missing_Å": 8.7, "face's_protons_left_in_the_cell": {"O–H": 6}, "energy_of_adding_the_first_eV": {"r²SCAN+rVV10": -1.23, "rev-vdW-DF2": -1.04, "optB88-vdW": -1.22, "HSE06-D3(BJ)": -1.37, "spread": "0.33 eV (27%)"}, "loss_by_heat": {"equation": "C₄H₁₂NOSi* + H* → C₄H₁₃NOSi", "doubts": ["Some of these results are doubtful; see the notes after them."], "note": "In r²SCAN+rVV10 its top is crossed far faster than this, and the rate is set by the escape of what leaves.", "reaction_energy_with_the_by_product_adsorbed_eV": {"r²SCAN+rVV10": 1.8, "rev-vdW-DF2": 1.85, "optB88-vdW": 1.93, "HSE06-D3(BJ)": 2.49, "spread": "0.69 eV (38%)"}, "reaction_energy_with_the_by_product_in_the_gas_eV": {"r²SCAN+rVV10": 3.55, "rev-vdW-DF2": 3.21, "optB88-vdW": 3.52, "HSE06-D3(BJ)": 4.46, "spread": "1.25 eV (35%)"}, "vibrations": "calculated", "log10_rate_per_molecule_per_second": {"r²SCAN+rVV10": [-21.8, -13.9, -8.6], "rev-vdW-DF2": [-17.7, -10.6, -5.8], "optB88-vdW": [-21.5, -13.7, -8.4], "HSE06-D3(BJ)": [-32.6, -22.6, -15.9], "spread": [14.9, 12.0, 10.1]}, "notes_on_the_results": {"doubts": ["A stretch of its way has no located saddle, and a higher one may lie there.", "Its saddle is very loose, or another motion's."]}}, "loss_by_H₂O": {"equation": "C₄H₁₂NOSi* + H₂O → C₄H₁₃NOSi + OH*", "doubts": ["Some of these results are doubtful; see the notes after them."], "reaction_energy_with_the_by_product_in_the_gas_eV": {"r²SCAN+rVV10": 0.82, "rev-vdW-DF2": 0.71, "optB88-vdW": 0.92, "HSE06-D3(BJ)": 1.03, "spread": "0.32 eV (39%)"}, "vibrations": "calculated", "log10_rate_per_molecule_per_second": {"r²SCAN+rVV10": [-7.4, -5.4, -4.1], "rev-vdW-DF2": [-8.1, -6.0, -4.6], "optB88-vdW": [-8.0, -6.0, -4.5], "HSE06-D3(BJ)": [-13.9, -10.7, -8.5], "spread": [6.5, 5.3, 4.4]}, "notes_on_the_results": {"doubts": ["Its saddle is very loose, or another motion's."]}}}, "HfO₂": {"form": "a layer of SiC₄H₁₂N from SiMe₂(NMe₂)₂, held by Si–O bonds, in place of some of the face's H (SiMe₂(NMe₂)₂ + H* → SiC₄H₁₂N* + C₂H₇N)", "molecules_in_the_cell": 2, "molecules_per_nm2": 1.7, "height_Å": 3.8, "bonds_to_the_face": {"Si–O": {"for_each_molecule": 1.0, "mean_Å": 1.63}}, "hydrogen_bonds": {"the face's O–H to its N": {"for_each_molecule": 1.0, "mean_Å": 1.73}}, "share_of_the_face_hidden_from_above": 0.65, "widest_opening_from_above_Å": 3.9, "widest_opening_with_one_missing_Å": 8.4, "face's_protons_left_in_the_cell": {"O–H": 6}, "energy_of_adding_the_first_eV": {"r²SCAN+rVV10": -1.39, "rev-vdW-DF2": -1.26, "optB88-vdW": -1.4, "HSE06-D3(BJ)": -1.47, "ωB97M-V": -1.35, "spread": "0.21 eV (15%)"}, "loss_by_heat": {"equation": "C₄H₁₂NOSi* + H* → C₄H₁₃NOSi", "note": "In r²SCAN+rVV10 its top is crossed far faster than this, and the rate is set by the escape of what leaves.", "reaction_energy_with_the_by_product_adsorbed_eV": {"r²SCAN+rVV10": 0.96, "rev-vdW-DF2": 1.02, "optB88-vdW": 0.99, "HSE06-D3(BJ)": 0.99, "ωB97M-V": 0.86, "spread": "0.16 eV (17%)"}, "reaction_energy_with_the_by_product_in_the_gas_eV": {"r²SCAN+rVV10": 2.64, "rev-vdW-DF2": 2.44, "optB88-vdW": 2.71, "HSE06-D3(BJ)": 2.67, "ωB97M-V": 2.68, "spread": "0.27 eV (10%)"}, "vibrations": "calculated", "log10_rate_per_molecule_per_second": {"r²SCAN+rVV10": [-11.4, -5.6, -1.7], "rev-vdW-DF2": [-9.0, -3.6, 0.0], "optB88-vdW": [-12.2, -6.2, -2.2], "HSE06-D3(BJ)": [-11.7, -5.9, -1.9], "ωB97M-V": [-11.9, -6.0, -2.0], "spread": [3.2, 2.6, 2.2]}}, "loss_by_H₂O": {"equation": "C₄H₁₂NOSi* + H₂O → C₄H₁₃NOSi + OH*", "note": "In r²SCAN+rVV10 its top is crossed far faster than this, and the rate is set by the escape of what leaves.", "reaction_energy_with_the_by_product_adsorbed_eV": {"r²SCAN+rVV10": -0.1, "rev-vdW-DF2": -0.01, "optB88-vdW": -0.12, "HSE06-D3(BJ)": -0.01, "ωB97M-V": -0.11, "spread": "0.11 eV (110%)"}, "reaction_energy_with_the_by_product_in_the_gas_eV": {"r²SCAN+rVV10": 0.99, "rev-vdW-DF2": 0.94, "optB88-vdW": 1.13, "HSE06-D3(BJ)": 1.14, "ωB97M-V": 1.01, "spread": "0.20 eV (20%)"}, "vibrations": "calculated", "log10_rate_per_molecule_per_second": {"r²SCAN+rVV10": [-3.0, -0.9, 0.6], "rev-vdW-DF2": [-2.5, -0.4, 0.9], "optB88-vdW": [-4.8, -2.3, -0.6], "HSE06-D3(BJ)": [-4.9, -2.4, -0.7], "ωB97M-V": [-3.3, -1.1, 0.4], "spread": [2.4, 2.0, 1.6]}}}}, "precursor_on_a_full_layer": {"oxidised Cu": {"cell": "1.43 nm², with 154 atoms in the slab and its layer, 1×1 k-points and a cutoff of 540 eV", "whole_molecule": {"held_by": "hydrogen bonding of its N to the face's H", "shortest_distances_Å": {"its N to the face's H": 2.07}, "height_of_its_Hf_above_the_undisturbed_layer's_highest_heavy_atom_Å": 1.2, "bader_charge_of_the_bound_molecule_e": 0.01, "binding_energy_eV": {"r²SCAN+rVV10": -1.03, "rev-vdW-DF2": -0.74, "optB88-vdW": -1.13, "HSE06-D3(BJ)": -1.01, "spread": "0.39 eV (38%)"}, "vibrations": "estimated", "desorption": {"log10_prefactor_per_second_at_250_C": 19.1, "log10_rate_constant_per_second": {"r²SCAN+rVV10": [8.1, 10.2, 11.6], "rev-vdW-DF2": [11.6, 13.0, "at once"], "optB88-vdW": [7.0, 9.3, 10.9], "HSE06-D3(BJ)": [8.4, 10.5, 11.9], "spread": [4.6, 3.7, null]}}}, "fastest_reaction_by_r²SCAN+rVV10_at_250_C": {"equation": "O–H* + Hf(NMe₂)₄ → O–Hf(NMe₂)₃* + HNMe₂", "doubts": ["Some of these results are doubtful; see the notes after them."], "sort": "exchange of its NMe₂ with the face's O–H", "lengths_at_its_top_Å": {"O–H, parting": 1.01, "H–N, forming": 1.74, "Hf–O, forming": 2.86}, "reaction_energy_with_the_by_product_in_the_gas_eV": {"r²SCAN+rVV10": -1.11, "rev-vdW-DF2": -0.71, "optB88-vdW": -1.03, "HSE06-D3(BJ)": -1.12, "spread": "0.41 eV (37%)"}, "desorption_barrier_of_the_by_product_eV": {"r²SCAN+rVV10": 0.65, "rev-vdW-DF2": 0.41, "optB88-vdW": 0.56, "HSE06-D3(BJ)": 0.4, "spread": "0.25 eV (38%)"}, "vibrations": "estimated", "log10_prefactor_per_second_at_250_C": 9.7, "notes_on_the_results": {"doubts": ["Its saddle is so flat that the precursor's and the reacting atoms' vibrations show no unstable mode, so it may be only a shoulder."]}}, "other_reactions": [{"equation": "O–[C₄H₁₂NSi]* + Hf(NMe₂)₄ → O–Hf(NMe₂)₃* + [C₄H₁₂NSi]NMe₂, where the inhibitor's group is in square brackets", "doubts": ["Some of these results are doubtful; see the notes after them."], "r²SCAN+rVV10": {"reaction_energy_with_the_by_product_in_the_gas_eV": -0.52}, "notes_on_the_results": {"doubts": ["Its saddle wasn't followed down to the reactants and the products.", "Other bonds changed too, or an inhibitor was pushed up, and the energies include that."]}}]}, "HfO₂": {"cell": "1.19 nm², with 139 atoms in the slab and its layer, 1×1 k-points and a cutoff of 540 eV", "not_searched": ["The clean face's reaction Hf(NMe₂)₄ → Hf(NMe₂)₃* + NMe₂* wasn't searched here."], "whole_molecule": {"held_by": "no bond or hydrogen bond, going by distances", "shortest_distances_Å": {"its Hf to an inhibitor's H": 3.09}, "height_of_its_Hf_above_the_undisturbed_layer's_highest_heavy_atom_Å": 0.4, "bader_charge_of_the_bound_molecule_e": 0.01, "binding_energy_eV": {"r²SCAN+rVV10": -0.91, "rev-vdW-DF2": -0.74, "optB88-vdW": -1.16, "HSE06-D3(BJ)": -1.03, "ωB97M-V": -1.04, "spread": "0.42 eV (46%)"}, "vibrations": "estimated", "desorption": {"log10_prefactor_per_second_at_250_C": 19.1, "log10_rate_constant_per_second": {"r²SCAN+rVV10": [9.6, 11.4, 12.7], "rev-vdW-DF2": [11.6, 13.0, "at once"], "optB88-vdW": [6.6, 9.0, 10.6], "HSE06-D3(BJ)": [8.2, 10.3, 11.7], "ωB97M-V": [8.0, 10.1, 11.6], "spread": [5.0, 4.0, null]}}}, "other_reactions": [{"equation": "Hf(NMe₂)₄ → HfC₈H₂₄N₄(H)*, with what it took from the face in brackets", "doubts": ["Some of these results are doubtful; see the notes after them."], "notes_on_the_results": {"doubts": ["At 250 °C its product mostly falls back.", "Its product has a HfC₈H₂₅N₄ with no bond to the face or the layer. Whether that would stay wasn't calculated."]}}, {"equation": "O–[C₄H₁₂NSi]* + Hf(NMe₂)₄ → O–Hf(NMe₂)₃* + [C₄H₁₂NSi]NMe₂, where the inhibitor's group is in square brackets", "doubts": ["Some of these results are doubtful; see the notes after them."], "r²SCAN+rVV10": {"reaction_energy_with_the_by_product_in_the_gas_eV": -0.34}, "notes_on_the_results": {"doubts": ["Its saddle wasn't followed down to the reactants and the products.", "Other bonds changed too, or an inhibitor was pushed up, and the energies include that."]}}]}}, "precursor_on_a_layer_with_one_molecule_missing": {"oxidised Cu": {"cell": "1.43 nm², with 137 atoms in the slab and its layer, 1×1 k-points and a cutoff of 540 eV", "whole_molecule": {"held_by": "bonding of its Hf to the face's O and hydrogen bonding of its N to the face's H", "shortest_distances_Å": {"its N to the face's H": 1.77, "its Hf to the face's O": 2.4}, "height_of_its_Hf_above_the_undisturbed_layer's_highest_heavy_atom_Å": -0.5, "bader_charge_of_the_bound_molecule_e": 0.05, "binding_energy_eV": {"r²SCAN+rVV10": -1.55, "rev-vdW-DF2": -1.21, "optB88-vdW": -1.6, "HSE06-D3(BJ)": -1.64, "spread": "0.43 eV (28%)"}, "vibrations": "estimated", "desorption": {"log10_prefactor_per_second_at_250_C": 21.7, "log10_rate_constant_per_second": {"r²SCAN+rVV10": [4.3, 7.6, 9.9], "rev-vdW-DF2": [8.4, 10.9, 12.6], "optB88-vdW": [3.7, 7.1, 9.4], "HSE06-D3(BJ)": [3.2, 6.8, 9.2], "spread": [5.2, 4.1, 3.4]}}}, "other_reactions": [{"equation": "O–[C₄H₁₂NSi]* + Hf(NMe₂)₄ → O–Hf(NMe₂)₃* + [C₄H₁₂NSi]NMe₂, where the inhibitor's group is in square brackets", "doubts": ["Some of these results are doubtful; see the notes after them."], "r²SCAN+rVV10": {"reaction_energy_with_the_by_product_in_the_gas_eV": -0.53}, "notes_on_the_results": {"doubts": ["Other bonds changed too, or an inhibitor was pushed up, and the energies include that."]}}]}, "HfO₂": {"cell": "1.19 nm², with 122 atoms in the slab and its layer, 1×1 k-points and a cutoff of 540 eV", "not_searched": ["The clean face's reaction Hf(NMe₂)₄ → Hf(NMe₂)₃* + NMe₂* wasn't searched here."], "whole_molecule": {"held_by": "hydrogen bonding of its N to the face's H", "shortest_distances_Å": {"its N to the face's H": 1.82}, "height_of_its_Hf_above_the_undisturbed_layer's_highest_heavy_atom_Å": -1.7, "bader_charge_of_the_bound_molecule_e": 0.08, "binding_energy_eV": {"r²SCAN+rVV10": -1.45, "rev-vdW-DF2": -1.22, "optB88-vdW": -1.71, "HSE06-D3(BJ)": -1.71, "ωB97M-V": -1.49, "spread": "0.49 eV (34%)"}, "vibrations": "estimated", "desorption": {"log10_prefactor_per_second_at_250_C": 19.1, "log10_rate_constant_per_second": {"r²SCAN+rVV10": [3.1, 6.2, 8.2], "rev-vdW-DF2": [5.9, 8.4, 10.1], "optB88-vdW": [0.1, 3.7, 6.2], "HSE06-D3(BJ)": [0.0, 3.7, 6.1], "ωB97M-V": [2.7, 5.8, 7.9], "spread": [5.9, 4.7, 4.0]}}}, "fastest_reaction_by_r²SCAN+rVV10_at_250_C": {"equation": "O–H* + Hf(NMe₂)₄ → O–Hf(NMe₂)₃* + HNMe₂", "doubts": ["Some of these results are doubtful; see the notes after them."], "sort": "exchange of its NMe₂ with the face's O–H", "lengths_at_its_top_Å": {"O–H, parting": 1.16, "H–N, forming": 1.38, "Hf–O, forming": 2.03}, "reaction_energy_with_the_by_product_in_the_gas_eV": {"r²SCAN+rVV10": -1.95, "rev-vdW-DF2": -1.66, "optB88-vdW": -2.05, "HSE06-D3(BJ)": -2.17, "ωB97M-V": -2.04, "spread": "0.51 eV (26%)"}, "vibrations": "estimated", "log10_prefactor_per_second_at_250_C": 8.1, "notes_on_the_results": {"doubts": ["Other bonds changed too, or an inhibitor was pushed up, and the energies include that."]}}, "other_reactions": [{"equation": "Hf(NMe₂)₄ → HfC₈H₂₄N₄(H)*, with what it took from the face in brackets, where the product has changes beyond this equation (1 more N–H bond formed with the surface's H)", "doubts": ["Some of these results are doubtful; see the notes after them."], "notes_on_the_results": {"doubts": ["Other bonds changed too, or an inhibitor was pushed up, and the energies include that."]}}, {"doubts": ["Its top is a structure with a sum of its reacting bonds' lengths held where, in DFT's own scan along that, the force on its spring changed sign.", "Some of these results are doubtful; see the notes after them."], "r²SCAN+rVV10": {"reaction_energy_with_the_by_product_in_the_gas_eV": -0.28}, "notes_on_the_results": {"doubts": ["Its top is a constrained structure, and no saddle.", "Other bonds changed too, or an inhibitor was pushed up, and the energies include that."]}}, {"equation": "Hf(NMe₂)₄ → its products* (H–N formed)", "doubts": ["Some of these results are doubtful; see the notes after them."], "notes_on_the_results": {"doubts": ["No barrier was found.", "At 250 °C its product mostly falls back.", "That nothing hinders its way from the gas is the learned potential's finding alone.", "Other bonds changed too, or an inhibitor was pushed up, and the energies include that."]}}]}}, "comparison": {"about": "These are calculated steps on ideal slabs, and no forecast of whether or where a film grows, even where the methods agree. A rule that we built on such steps called 22 of 50 published cases of selective deposition rightly (44%), where always saying “no selectivity” gets 25. What follows comes from the same states as the rates above. The precursor's uptake is how often an empty site gains it for at least a second. Where the bound molecule stays that long, every collision is assumed to count, less any that a calculated saddle before that state turns back. Otherwise it's the collisions times the chance of its likeliest reaction that leaves its central atom there. It has a range where a product can fall back or carry that atom off, or where the whole molecule, if it ignored its neighbours, would fill most sites but leaves within a second, as the further step that uses that state up takes a second or no time. Where r²SCAN+rVV10 has a by-product leave within that second, its calculated exit is the further step, and gives no range. By our own criterion the inhibitor stays where a lone molecule takes the layer's form within 100 s at 100 Pa, and then can't return to the gas within a second. A form that loses an H to a metal, or an acidic one to a bare metallic nitride's N or a metal's adsorbed O (whose hop to the metal is assumed), stays instead unless it's over 0.2 eV uphill in free energy, with that H adsorbed or gone as H₂ at 0.1 Pa, and always where we lack the H's energy. The layer is then taken to be complete, unless heat removes one of its molecules, or takes one over the top of a scission on a metal (other than a β hydrogen's), within a second, which may only thin it, and the precursor then has no rate. Nor has it where a form that wouldn't last crosses such a top, or loses one of two fragments other than H, sooner than it returns to the gas. Otherwise, where no form stays the surface is taken to be clean, though a few molecules may still break there, and where only another form does, whose layer wasn't calculated, the precursor has no rate. A layer is full by our own cut-off on what a further molecule gains, and a missing molecule's site is as it was before the inhibitor came. Further bonds, cross-links and reactions of a molecule's leftover ligands are left out, and only a few sorts of loss were searched. A form that has given off a by-product is assumed not to return, though on a hydroxylated oxide it might, by taking a neighbouring OH's proton.", "the_inhibitor's_fate": {"oxidised Cu": {"r²SCAN+rVV10": ["stays", "stays", "stays"], "rev-vdW-DF2": ["reacts too slowly to stay", "reacts too slowly to stay", "reacts too slowly to stay"], "optB88-vdW": ["stays", "stays", "stays"], "HSE06-D3(BJ)": ["reacts too slowly to stay", "reacts too slowly to stay", "reacts too slowly to stay"]}, "HfO₂": {"r²SCAN+rVV10": ["stays", "stays", "stays"], "rev-vdW-DF2": ["stays", "stays", "stays"], "optB88-vdW": ["stays", "stays", "stays"], "HSE06-D3(BJ)": ["stays", "stays", "stays"], "ωB97M-V": ["stays", "stays", "stays"]}}, "at_250_C": {"the inhibitor": "By r²SCAN+rVV10, on oxidised Cu the inhibitor stays, and on HfO₂ it stays. On oxidised Cu one more molecule would still lower the free energy, by about 0.8 eV, so a real layer is probably denser, and may block better. On oxidised Cu each of its molecules keeps a reactive group on its Si, whose further reactions are left out. On HfO₂ H₂O removes a better-held molecule of the layer in about 10^1 s (C₄H₁₂NOSi* + H₂O → C₄H₁₃NOSi + OH*, +1.0 eV). What that leaves can differ from the calculated gap. On HfO₂ one more molecule would still lower the free energy, by about 0.7 eV, so a real layer may be denser, and may block better. On HfO₂ each of its molecules keeps a reactive group on its Si, whose further reactions are left out. By rev-vdW-DF2 and HSE06-D3(BJ), on oxidised Cu it reacts too slowly to stay. The film's own surface is like HfO₂, so in this model further doses of the inhibitor would fare on the film as they do there."}}, "run_times": {"about": "Measured hours of all the calculations that this pair draws on, most of which other records share. A card is a GPU.", "programs": ["dft", "dft", "PET-MAD-S 1.6.0", "simple-dftd3 1.7"], "r²SCAN+rVV10": {"core_hours": 1092.75}, "rev-vdW-DF2": {"core_hours": 55.4}, "optB88-vdW": {"core_hours": 61.68}, "HSE06-D3(BJ)": {"core_hours": 209.37, "card_hours": 0.57}, "ωB97M-V": {"core_hours": 176.34, "card_hours": 0.7}, "searches, and other runs": {"core_hours": 732.61, "card_hours": 0.43}}}